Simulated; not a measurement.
{"material": "amorphous SiO₂/largely crystalline HfO₂ with an oxide layer of 50% Gd and 50% Zr", "family": "dipole layers between amorphous silica and largely crystalline hafnia", "design": {"dopant": "Gd", "codopant": "Zr", "share": 50}, "added_cations_1e14_per_cm2": {"Gd": 3.63, "Zr": 3.63}, "method": "Learned potentials made this structure. NEP89 quenched the two films, and PET-MAD relaxed them, and then, with every mass set to 25 u, melted the middle of the stack at 5000 K, held it at 3200 K for 4.5 ps, cooled it to 1400 K in 9 ps and then to 100 K, and relaxed it. r²SCAN in VASP at 420 eV (PAW, Γ point, dipole correction) then relaxed it for up to 12 steps, towards 0.12 eV/Å. Atoms tagged 0 stayed where the potentials put them, and those tagged 2 moved as one body. A threshold shift is the vacuum step of a blank, which is the same stack with a layer of HfO₂, less this stack's. The learned potential is poor for open 4f shells, so it melted Y in place of Gd, and only the DFT relaxation tells the two apart. There Gd is trivalent, with its 4f electrons held in the core, so their levels are left out of the gap. Our DFT code has no PAW file of Eu, Gd or Yb with 4f in the core, so VASP calculated these cells. The undoped ones are our DFT code's.", "check_against_measurements": "This method missed its check: for six elements, differences between mean shifts were 0.32 V off, where 0.25 was allowed and predicting no change gives 0.44. That supports a large change's direction, and not its size. The other quantities are unchecked. Measured with Gd alone, in other stacks: about −0.35 V from a cap of unknown dose, though +0.11 V without the gate's silicon overlayer (Caraveo-Frescas et al., Applied Physics Letters, 2012). No measured shift was compared for Zr.", "limits": "There is no silicon channel, gate metal or fixed charge, and the layer was put at the interface by hand. The potentials have no explicit long-range electrostatics. PET-MAD's energies favour large dipoles more than r²SCAN's do, so it probably exaggerates differences between layers. The slab's free faces can set its gap. The melt's height is fixed by an assumed volume for each oxide, which the added thickness mostly repeats.", "note": "This is one small glass. Its step scatters from glass to glass by 0.6 to 1.2 V, depending on the layer, so only the mean of many is a prediction. A state's shares are of its weight inside VASP's PAW spheres, and another division would give other shares.", "zero_of_the_shifts": "The blank only adds HfO₂ to HfO₂, which should shift nothing, yet its vacuum step lies 0.26 ± 0.05 V from that of the stack with no layer, for an unknown cause. So the zero of these shifts is unsure by about that much, and those from the blank were mostly more negative than the measured ones. This layer's mean shift is negative from the blank and positive from the stack with no layer, so the calculation doesn't show which way it moves a threshold.", "threshold_shift_of_all_cells_V": {"mean": -0.202, "standard_error": 0.063, "cells": 128, "mean_from_the_stack_with_no_layer": 0.063}, "r2SCAN": {"vacuum_step_hafnia_less_silica_eV": -1.568, "slab_gap_eV": 4.233, "highest_filled_state_shares": {"O": 0.92, "Si": 0.0, "Hf": 0.02, "Zr": 0.01, "Gd": 0.05}, "lowest_empty_state_shares": {"O": 0.16, "Si": 0.0, "Hf": 0.83, "Zr": 0.0, "Gd": 0.01}, "threshold_shift_V": 0.541, "largest_force_left_eV_per_angstrom": 0.183, "dopants": {"Gd": {"effective_coordination_number": 5.05, "oxygen_bond_angstrom": 2.269, "share_of_its_oxygens_on_Si": 0.16, "share_of_its_oxygens_on_Hf": 0.74}, "Zr": {"effective_coordination_number": 5.01, "oxygen_bond_angstrom": 2.06, "share_of_its_oxygens_on_Si": 0.55, "share_of_its_oxygens_on_Hf": 0.45}}, "Si_O_Si_bridges": 42, "oxygens_on_one_Si": 12, "O_O_bonds": 0}, "structure_from_the_learned_potentials": {"cell_angstrom": [10.5, 10.5, 29.0], "elements": "O Si O Si O O O O O O Si O Si O O O O Si O Si O O O Si O O Si O O O O Si Si Si O O Si O Si O O O O O O O Si Si Si O Si O Si Si O Si O O O O Si O Si Si O O O O O O Si O O Hf O O O O O O O Hf O O Hf O O Hf Hf Hf Hf O O O O O Hf O O O O O Hf O Hf Hf Hf O Hf O Hf Hf O O O Hf O Hf Hf O O O O Hf O O O O O O Hf O O Hf O O Hf O O Hf Hf O O O Zr Zr O Zr O O O O O Gd O O O O O Gd O Gd O Gd Zr O", "tags": "1000110001011011010110111001100111110001110011100010011110000100000001001121121222111222111222112121122121211221121121122122122221122211211222111111111111111111111111", "positions_angstrom": [[2.493, 1.225, 11.817], [8.499, 0.38, 6.344], [6.005, 5.307, 7.937], [9.253, 5.872, 6.88], [8.456, 2.284, 11.35], [7.016, 3.654, 9.744], [2.183, 1.842, 8.125], [8.112, 10.235, 7.788], [0.698, 2.908, 6.205], [6.269, 9.178, 9.567], [9.8, 2.844, 7.052], [9.796, 6.247, 10.802], [0.957, 1.721, 9.222], [5.594, 0.103, 7.318], [1.244, 2.926, 10.284], [0.402, 5.937, 13.273], [1.512, 9.627, 7.794], [6.258, 7.891, 10.588], [10.091, 1.973, 8.388], [9.062, 7.276, 9.732], [4.46, 4.123, 9.8], [7.318, 10.379, 5.332], [6.78, 1.098, 9.562], [1.6, 2.543, 11.814], [6.566, 7.781, 12.229], [7.854, 5.862, 6.047], [1.434, 7.113, 6.03], [9.51, 0.131, 12.235], [2.612, 8.377, 9.782], [1.994, 0.681, 5.765], [9.397, 4.352, 7.418], [10.489, 9.816, 11.133], [7.034, 2.276, 10.618], [2.0, 6.527, 13.483], [6.31, 6.582, 14.677], [3.844, 9.151, 12.092], [5.011, 2.874, 6.13], [5.503, 6.865, 5.829], [4.252, 7.87, 5.837], [7.493, 7.026, 10.037], [2.588, 6.822, 11.988], [0.624, 0.392, 10.087], [9.069, 6.907, 8.143], [4.816, 9.271, 5.121], [9.682, 8.742, 10.148], [4.773, 7.246, 10.497], [9.605, 6.489, 12.39], [2.5, 8.381, 8.185], [2.096, 2.129, 6.521], [8.59, 2.023, 6.322], [3.426, 7.945, 11.13], [5.71, 4.23, 5.548], [5.738, 3.947, 8.813], [6.702, 6.413, 13.123], [8.291, 5.775, 13.11], [9.268, 1.72, 12.634], [9.364, 8.024, 12.779], [1.685, 7.072, 7.65], [0.053, 6.23, 5.912], [9.991, 10.393, 6.038], [1.025, 9.971, 6.264], [5.784, 2.382, 11.676], [6.66, 10.376, 8.5], [6.28, 5.552, 6.336], [3.852, 8.416, 7.304], [5.303, 1.534, 5.248], [3.381, 3.003, 6.096], [5.571, 2.79, 7.674], [1.128, 8.597, 5.435], [2.999, 5.514, 14.214], [5.718, 0.02, 5.695], [2.946, 6.941, 5.344], [8.186, 5.016, 20.238], [9.846, 5.958, 19.676], [6.455, 9.244, 22.059], [5.402, 7.321, 19.443], [10.059, 5.268, 17.788], [6.453, 3.997, 22.06], [3.085, 1.276, 18.764], [8.206, 3.671, 23.871], [8.205, 8.922, 23.872], [4.703, 5.111, 22.354], [9.263, 10.239, 15.554], [5.153, 2.429, 19.68], [10.046, 1.112, 19.758], [9.954, 9.245, 22.055], [1.212, 1.229, 23.819], [8.204, 10.36, 22.346], [3.146, 2.947, 19.83], [3.059, 9.816, 19.384], [6.903, 8.398, 19.928], [9.957, 1.27, 21.864], [4.706, 1.229, 23.818], [2.951, 3.998, 22.061], [5.735, 5.243, 12.515], [4.43, 3.691, 15.67], [4.705, 10.359, 22.346], [4.932, 10.122, 20.187], [1.202, 3.669, 23.879], [1.143, 10.4, 20.203], [5.892, 5.003, 18.043], [6.454, 6.521, 21.869], [2.954, 7.775, 23.45], [8.711, 7.647, 19.277], [2.954, 2.522, 23.446], [6.474, 4.01, 19.645], [9.954, 2.524, 23.447], [2.8, 4.252, 18.345], [2.944, 8.402, 16.397], [1.2, 8.922, 23.873], [1.204, 5.109, 22.353], [0.904, 3.713, 17.557], [9.55, 7.546, 15.625], [2.957, 1.275, 21.858], [8.089, 10.41, 20.267], [2.655, 3.542, 14.74], [4.7, 3.669, 23.874], [3.9, 6.23, 18.807], [0.468, 0.699, 16.332], [9.957, 3.994, 22.06], [8.197, 1.232, 23.816], [4.558, 4.784, 20.268], [1.21, 6.481, 23.822], [1.203, 10.361, 22.345], [9.91, 2.478, 16.782], [2.959, 6.525, 21.866], [2.953, 9.249, 22.064], [9.954, 6.521, 21.869], [8.206, 6.481, 23.824], [0.997, 4.441, 15.634], [6.459, 0.874, 19.133], [6.452, 1.271, 21.86], [4.705, 8.918, 23.872], [6.455, 7.773, 23.451], [7.767, 2.424, 19.222], [1.072, 5.263, 20.257], [9.954, 7.777, 23.448], [4.086, 6.624, 16.801], [1.224, 9.362, 16.828], [6.452, 2.524, 23.444], [8.206, 5.111, 22.351], [4.704, 6.478, 23.828], [6.168, 1.332, 17.155], [6.936, 9.43, 18.252], [5.627, 5.228, 16.043], [10.338, 8.978, 14.221], [1.08, 9.275, 12.22], [2.777, 10.394, 13.288], [3.697, 9.708, 15.1], [1.761, 7.831, 14.478], [9.825, 0.179, 18.064], [7.525, 4.349, 15.865], [2.669, 7.824, 18.8], [9.487, 5.415, 15.422], [3.435, 1.697, 14.262], [8.484, 1.974, 13.989], [1.044, 0.176, 14.451], [2.598, 3.665, 12.514], [0.233, 2.498, 12.705], [4.062, 1.091, 16.393], [0.808, 2.602, 19.343], [8.906, 8.862, 17.316], [3.917, 9.702, 17.586], [7.908, 2.193, 16.023], [4.563, 3.908, 11.733], [1.986, 2.173, 16.399]]}, "structure_after_r2SCAN": {"cell_angstrom": [10.5, 10.5, 29.0], "elements": "O Si O Si O O O O O O Si O Si O O O O Si O Si O O O Si O O Si O O O O Si Si Si O O Si O Si O O O O O O O Si Si Si O Si O Si Si O Si O O O O Si O Si Si O O O O O O Si O O Hf O O O O O O O Hf O O Hf O O Hf Hf Hf Hf O O O O O Hf O O O O O Hf O Hf Hf Hf O Hf O Hf Hf O O O Hf O Hf Hf O O O O Hf O O O O O O Hf O O Hf O O Hf O O Hf Hf O O O Zr Zr O Zr O O O O O Gd O O O O O Gd O Gd O Gd Zr O", "tags": "1000110001011011010110111001100111110001110011100010011110000100000001001121121222111222111222112121122121211221121121122122122221122211211222111111111111111111111111", "positions_angstrom": [[2.636, 1.218, 11.623], [8.499, 0.38, 6.344], [6.005, 5.307, 7.937], [9.253, 5.872, 6.88], [8.555, 2.173, 11.266], [7.054, 3.636, 9.705], [2.183, 1.842, 8.125], [8.112, 10.235, 7.788], [0.698, 2.908, 6.205], [6.33, 9.138, 9.533], [9.8, 2.844, 7.052], [9.951, 6.176, 10.672], [0.959, 1.736, 9.207], [5.594, 0.103, 7.318], [1.239, 2.954, 10.25], [0.552, 5.85, 13.148], [1.512, 9.627, 7.794], [6.34, 7.868, 10.558], [10.091, 1.973, 8.388], [9.15, 7.249, 9.708], [4.505, 4.117, 9.857], [7.318, 10.379, 5.332], [6.75, 1.085, 9.57], [1.695, 2.504, 11.731], [6.646, 7.808, 12.197], [7.854, 5.862, 6.047], [1.434, 7.113, 6.03], [9.599, 0.024, 12.23], [2.678, 8.353, 9.759], [1.994, 0.681, 5.765], [9.397, 4.352, 7.418], [10.572, 9.77, 11.062], [7.101, 2.268, 10.594], [2.134, 6.454, 13.389], [6.62, 6.688, 14.65], [4.01, 9.117, 11.949], [5.011, 2.874, 6.13], [5.503, 6.865, 5.829], [4.252, 7.87, 5.837], [7.601, 6.996, 10.086], [2.698, 6.782, 11.899], [0.642, 0.405, 10.064], [9.069, 6.907, 8.143], [4.816, 9.271, 5.121], [9.78, 8.717, 10.072], [4.882, 7.16, 10.43], [9.762, 6.401, 12.258], [2.5, 8.381, 8.185], [2.096, 2.129, 6.521], [8.59, 2.023, 6.322], [3.546, 7.886, 11.047], [5.71, 4.23, 5.548], [5.738, 3.947, 8.813], [6.871, 6.445, 13.072], [8.423, 5.732, 12.961], [9.362, 1.639, 12.57], [9.52, 7.943, 12.602], [1.685, 7.072, 7.65], [0.053, 6.23, 5.912], [9.991, 10.393, 6.038], [1.025, 9.971, 6.264], [5.903, 2.424, 11.709], [6.66, 10.376, 8.5], [6.28, 5.552, 6.336], [3.852, 8.416, 7.304], [5.303, 1.534, 5.248], [3.381, 3.003, 6.096], [5.571, 2.79, 7.674], [1.128, 8.597, 5.435], [3.178, 5.452, 14.079], [5.718, 0.02, 5.695], [2.946, 6.941, 5.344], [8.341, 4.925, 19.939], [9.942, 5.966, 19.414], [6.612, 9.156, 21.738], [5.464, 7.176, 19.167], [10.152, 5.227, 17.563], [6.61, 3.909, 21.74], [3.306, 1.13, 18.461], [8.363, 3.583, 23.551], [8.362, 8.834, 23.551], [4.86, 5.023, 22.033], [9.504, 10.198, 15.364], [5.301, 2.337, 19.47], [10.253, 0.976, 19.475], [10.111, 9.157, 21.735], [1.369, 1.141, 23.498], [8.361, 10.272, 22.025], [3.308, 2.782, 19.572], [3.191, 9.66, 18.974], [6.876, 8.29, 19.687], [10.114, 1.182, 21.544], [4.863, 1.141, 23.498], [3.109, 3.91, 21.74], [5.846, 5.264, 12.592], [4.62, 3.618, 15.436], [4.863, 10.271, 22.026], [5.066, 9.972, 19.916], [1.36, 3.581, 23.558], [1.304, 10.283, 19.913], [5.978, 4.898, 17.782], [6.612, 6.433, 21.548], [3.111, 7.687, 23.13], [8.716, 7.579, 19.036], [3.111, 2.434, 23.125], [6.608, 3.931, 19.365], [10.112, 2.436, 23.126], [2.986, 4.124, 18.106], [3.229, 8.334, 16.15], [1.357, 8.834, 23.552], [1.361, 5.022, 22.033], [1.038, 3.702, 17.435], [9.76, 7.54, 15.443], [3.114, 1.187, 21.538], [8.289, 10.439, 19.972], [2.8, 3.477, 14.642], [4.857, 3.581, 23.554], [3.976, 6.063, 18.531], [0.681, 0.657, 16.195], [10.115, 3.906, 21.739], [8.354, 1.144, 23.495], [4.706, 4.691, 19.995], [1.368, 6.394, 23.502], [1.36, 10.273, 22.025], [10.107, 2.408, 16.743], [3.116, 6.437, 21.546], [3.11, 9.161, 21.743], [10.111, 6.433, 21.548], [8.363, 6.393, 23.504], [1.168, 4.426, 15.527], [6.586, 0.798, 18.919], [6.61, 1.184, 21.539], [4.863, 8.831, 23.551], [6.612, 7.685, 23.13], [7.838, 2.404, 18.798], [1.18, 5.175, 19.904], [10.112, 7.689, 23.127], [4.24, 6.528, 16.552], [1.83, 9.656, 16.899], [6.61, 2.436, 23.123], [8.363, 5.023, 22.031], [4.862, 6.39, 23.508], [6.288, 1.216, 16.96], [6.97, 9.371, 18.06], [5.781, 5.184, 15.802], [10.473, 8.959, 14.022], [1.222, 9.252, 12.099], [2.956, 10.388, 13.111], [3.94, 9.602, 14.833], [1.888, 7.752, 14.388], [9.986, 0.01, 17.819], [7.672, 4.326, 15.685], [2.779, 7.668, 18.486], [9.643, 5.381, 15.264], [3.563, 1.655, 14.073], [8.599, 1.938, 13.923], [1.281, 0.053, 14.354], [2.646, 3.632, 12.458], [0.351, 2.353, 12.647], [4.207, 0.966, 16.211], [1.078, 2.453, 19.141], [8.842, 8.823, 17.045], [4.33, 9.477, 17.347], [8.041, 2.193, 15.993], [4.652, 3.924, 11.792], [2.13, 2.174, 16.209]]}, "run_times": ["melt and quench of 2 cells with the learned potential PET-MAD, 64 runs (166 atoms): 2,068 to 4,930 s each on 4 vCPUs (AMD EPYC, Intel Xeon).", "r²SCAN relaxation in VASP, 128 runs (166 atoms): 1,004 to 11,550 s each on 16 vCPUs (AMD EPYC, Intel Xeon).", "HSE06 single point in VASP, 4 runs (166 atoms): 1,607 to 2,056 s each on 16 vCPUs (AMD EPYC, Intel Xeon)."]}